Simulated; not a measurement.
{"formula": "Bi2Te3", "space_group": "R-3m", "property": "the electronic and static permittivities, Born charges and optical vibrations at Γ", "method": {"name": "the dielectric response, starting from the crystal as relaxed in PBEsol", "program": "our DFT code", "as_run": ["Our DFT code calculated the response to a field and the vibrations at Γ by perturbation theory in PBEsol, for the relaxed crystal. The k-mesh may be coarse for the vibrations. It wasn't refined further, since a small error in their forces would change the static permittivity by under 4%."], "in_general": "Perturbation theory gives the electronic permittivity and, except in most magnets, the Born charges. Where it can't take the ground state's functional, another stands in. Harmonic vibrations give the ions' part. Against measurements, r²SCAN's electronic permittivity was typically 5% off (HSE06's 2%), at worst 31% high or 66% low, and the top frequency 3%. Across 120 crystals, r²SCAN's static permittivity was typically 4% off below 20, and 21% above. Our DFT code gives the electrons' response and force constants. A repeat uses VASP. Our own scripts take slopes where runs give only forces or Berry phases, impose symmetry and sum rules, find the modes, and apply Gonze and Lee's formulas."}, "caution": "Some of these results are doubtful; see the notes after them.", "values": {"electronic_permittivity": null, "static_permittivity": null, "refractive_index": null, "birefringence": null, "lowest_optical_vibration_at_Γ_in_cm⁻¹": null, "highest_vibration_at_Γ_without_the_longitudinal_shift_in_cm⁻¹": null, "highest_vibration_at_Γ_with_the_longitudinal_shift_in_cm⁻¹": null}, "structure": {"cell": {"a": 4.377, "c": 30.418}, "sites": [["Bi", "6c", 0, 0, 0.3997], ["Te", "3a", 0, 0, 0], ["Te", "6c", 0, 0, 0.2104]], "relaxed_in": "PBEsol", "starting_structure": "a measured one from the Crystallography Open Database"}, "notes_on_the_results": {"notes": ["Our DFT code calculated the response to a field and the vibrations at Γ by perturbation theory in PBEsol, for the relaxed crystal. The k-mesh may be coarse for the vibrations. It wasn't refined further, since a small error in their forces would change the static permittivity by under 4%.", "This tool's values are printed only as calculated, and are too unsure to count as results. In PBEsol the least direct gap is only 0.23 eV, which is under the limit that we set for relying on the response to a field.", "Electronic permittivity ε∞, with the ions held: 42.37 in the plane of a and b and 32.89 along c, with a mean of 39.21. Well below the gap and above the vibrations, the mean gives a refractive index of 6.262, and the birefringence is 0.775, with the lower index for a field along c. In PBEsol, whose gaps are usually too narrow, the least direct gap is only 0.23 eV, and spin–orbit coupling is left out, so the index and the figures that follow from it may be far off.", "Born charges in e, as means over directions: Bi +6.58 (principal values +4.10, +7.81 and +7.81), Te1 −6.25, Te2 −3.45 (principal values −4.57, −4.57 and −1.23).", "Static permittivity, with the ions free and the cell held: 118 in the plane of a and b and 43.3 along c, with a mean of 92.8. Of the 53.6 that the ions add to the mean, 49.2 comes from the vibration at 69 cm⁻¹ (kinetic energy 57% Te and 43% Bi). The polar vibrations' mean frequency, weighted by what each adds and taken over inverse squares, is 71 cm⁻¹.", "Optical vibrations at Γ, without the longitudinal shift, in cm⁻¹: 40 (×2), 60, 69* (×2), 100* (×2), 104*, 109 (×2), 130*, 139. Those marked * are infrared-active. The lowest one's kinetic energy is 71% Bi and 29% Te, and the highest one's 53% Te and 47% Bi. With the field that a long polar wave brings, the polar vibrations reach 137 cm⁻¹ at most, so the highest frequency is still the 139 of one that isn't polar."], "on_the_method": {"caveats": ["This tool's values are printed only as calculated, and are too unsure to count as results.", "In PBEsol, whose gaps are usually too narrow, the least direct gap is only 0.23 eV, and spin–orbit coupling is left out, so the index and the figures that follow from it may be far off."]}}, "run_times": {"this_calculation": ["Our DFT code, PBEsol DFPT Γ-point phonons, permittivity and Born charges with their ground state (5 atoms, 338 k-points, 6,400-point k-mesh for the field's response in a reduced basis): 29 min on 32 vCPUs (AMD EPYC).", "Our DFT code, PBEsol DFPT permittivity and Born charges with their ground state (5 atoms, 968 k-points, 6,400-point k-mesh for the field's response in a reduced basis): 58 min on 32 vCPUs (Intel Xeon).", "Together these used 46 vCPU-hours."]}}